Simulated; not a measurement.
{"film": "amorphous Ga–Zn oxide (Ga:Zn = 5:1)", "defect": "one added H", "method": "Plane-wave PAW DFT in VASP 6.6.1, with the potentials In_d, Ga_d_GW, Zn, O and H, at 450 eV, in a periodic amorphous cell of about 72 metal atoms, made self-consistent at the one k-point (¼, ¼, ¼). Each run begins with a rough one in PBEsol, which in a charged cell gives a BRMIX warning, as it starts from neutral atoms. Every run is a single point at a structure that r²SCAN relaxed in our DFT code, in a cell that a learned potential had quenched. A defect's structure is a minimum from a search about one site. It needn't be the lowest there, nor its charge the stable one. The cell has one defect for about 100 O, and a uniform background cancels any charge. Its O are matched to the perfect film's by the least movement, which also names any vacant site, and a distance from the defect is from the nearest of that site and its H. r²SCAN and LAK are meta-GGAs, and HSE06 is a screened hybrid. A shift is a core electron's binding energy, as XPS sees it, less its element's mean in the perfect cell. An initial-state shift has no hole, and is that of the depth of r²SCAN's 1s level, for the metals too. A shift with the hole comes from the cost in total energy of taking an electron from one atom's O 1s, In 3d, Ga 2p or Zn 2p shell and out of the cell, while the valence electrons relax, without spin, and the atoms and the other core electrons are held. That cost less the 1s level's depth is set against its mean over eight O, or two atoms of that metal, drawn at random from the perfect cell, and the difference is added to the initial-state shift. A defect's cell is aligned with the perfect one on the levels of the half of the atoms that lie furthest from the defect. The atoms described are any hydroxyl's O, the nearest metal to any H on metal and, where electrons are trapped, the nearby metal or pair of metals whose spheres gain most s electrons in r²SCAN. Beside an H, those must also match the metals that hold the electrons in our DFT code. If that leaves no O or no metal, the most changed one is added, which is that within 4 Å whose 1s level the defect moves most, up or down. In, Ga and Zn count as bonded to O within 2.65, 2.35 and 2.5 Å, and to H within 2.45, 2.2 and 2.25, and H to O within 1.3.", "film's_making": "The film is modelled by 8 cubic, periodic and stoichiometric cells of 174 atoms, with no surface and no hydrogen of their own. A learned potential cooled each from a melt, at 10 K/ps from 1,900 to 700 K, at no pressure. r²SCAN relaxed the cells to zero pressure, though a cube keeps a shear stress of about 1 GPa, and aged them: it put a vacancy (neutral, and +2) or a proton at each O, or a hydride beside each metal atom, relaxed, undid that and relaxed again, and kept any form that was over 0.04 eV lower with no O–O or metal–metal bond. A wider search can still find lower ones. A sputtered or ALD film isn't made so, and its structure may differ.", "known_errors": "An initial-state shift can have the wrong sign beside a defect: in our first 450 or so defects, r²SCAN's hole added 0.4 to 1.0 eV at a hydroxyl, and took 0.3 to 1.0 eV from a metal with trapped electrons, 0.2 ± 0.1 from a hydride's metal and 0.1 ± 0.2 from an O beside a vacancy. Beside a charged defect that was alone, with no free carriers, the shifts would be roughly 0.2 eV higher for each positive charge and lower for each negative one, which can be 100% of them, and that isn't added. The few drawn atoms leave the zero of the shifts with a hole unsure by about 0.04 eV, or 8% of a shift of 0.5 eV. In five defects' cells, a cutoff of 600 eV or four k-points moved r²SCAN's shifts by at most 0.01 eV, or 2% of their mean size. Between gases, such shifts were within about 5% of those of PySCF with all electrons, though each metal had only two or three gases. No larger cell was tried, and no second code has repeated a film.", "lab_check": "Against hydroxyls' measured O 1s shifts in eight crystalline hydroxides and oxyhydroxides, r²SCAN's were 14% (0.16 eV) off on average, mostly too small, which passes our bar of 25%. LAK's and HSE06's were 12% off. In amorphous InGaZnO₄, ZnGa₂O₄ and ZnAl₂O₄, seven separations of O 1s from a metal's line, less the same in that metal's own oxide, were 92% (0.23 eV) off in r²SCAN, which misses that bar, though the sources themselves scatter by 0.1 to 0.3 eV. The shifts of metal–metal bonds in GaSe and InSe had the right sign and were 33% too small, but are too few for a test. No shift at a vacancy or a hydride was checked.", "series": "XPS shifts: added H atoms in amorphous Ga–Zn oxide (Ga:Zn = 5:1)", "cell": {"name": "cell 1, site 154", "atoms_with_no_defect": "Ga60 Zn12 O102", "side_Å": 12.77, "film's_density_g/cm³": 5.2}, "charge": "+1", "hydrogen_is": "a hydroxyl", "atoms_within_4_Å_of_the_defect_or_described_below,_by_their_numbers_in_this_cell,_xyz_in_Å": "H 174: 0.00 0.00 0.00; O 117: -0.47 0.55 -0.64; O 74: 0.91 -1.35 1.67; Ga 19: -1.46 -0.24 -1.99; Zn 63: -0.78 2.46 -0.11; Ga 50: 0.54 -2.68 0.36; O 154: 1.13 -2.17 -1.34; O 137: -1.88 -1.84 -1.23; O 72: -1.18 -2.57 1.33; O 167: -1.83 2.13 1.63; O 119: 1.03 3.17 -0.11; Ga 15: -0.60 -1.65 2.95; Zn 70: 2.33 -1.01 -2.41; O 138: 3.09 1.19 1.14; Ga 42: -2.98 -1.98 0.33; Ga 55: -2.75 0.60 2.29; O 141: -0.84 2.71 -2.31; O 96: -0.62 0.04 -3.69; O 132: -3.53 -0.51 1.14; O 94: -1.50 -0.07 3.44; O 129: -2.82 0.86 -2.55; Ga 5: 2.44 -1.65 2.65; O 166: 0.99 1.72 3.46; O 152: 3.70 0.22 -1.51", "about_this_form": ["The film doesn't go back once this defect is undone, so its changes include a lasting rearrangement."], "atoms": [{"line": "O 1s of atom 117", "is": "a hydroxyl's O", "neighbours_(and_how_many_O_each_metal_has)": "Ga at 1.85 Å (4 O), Zn at 2.01 Å (5 O); H at 0.966 Å", "from_the_defect_Å": 0.97, "in_the_perfect_film": "Ga at 1.82 Å (4 O), Zn at 1.95 Å (4 O), Zn at 2.01 Å (4 O)", "moved_from_there_Å": 0.71, "initial-state_shift_in_r²SCAN_eV": 0.5, "of_which_the_change_from_the_perfect_film_eV": 1.01, "shift_with_the_hole_eV": {"r²SCAN": 1.29, "LAK": 1.39, "HSE06": 1.29}}, {"line": "Zn 2p of atom 63", "is": "the most changed metal within 4 Å", "neighbours": "O at 1.94, 2.01, 2.06, 2.10 and 2.22 Å; nearest metal Zn at 2.79 Å", "from_the_defect_Å": 2.58, "in_the_perfect_film": "O at 1.93, 1.95, 2.04 and 2.32 Å; nearest metal Zn at 2.81 Å", "moved_from_there_Å": 0.58, "initial-state_shift_in_r²SCAN_eV": -0.32, "of_which_the_change_from_the_perfect_film_eV": -0.43, "shift_with_the_hole_eV": {"r²SCAN": -0.21, "LAK": -0.18, "HSE06": -0.21}}], "other_atoms_within_4_Å": {"columns": "the atom (and its neighbours), its distance from the defect in Å, its initial-state shift in r²SCAN, and the change in that from the perfect film, in eV", "rows": ["O 74 (Ga3) 2.33 -0.19 0.15", "Ga 19 (4 O) 2.48 0.38 0.30", "Ga 50 (5 O, was 4 O) 2.76 0.12 0.14", "O 154 (Ga2Zn) 2.79 0.20 0.27", "O 137 (Ga3) 2.90 0.58 0.11", "O 72 (Ga4) 3.13 0.23 0.03", "O 167 (Ga2Zn2) 3.25 0.19 -0.26", "O 119 (GaZn2) 3.33 -0.81 -0.21", "Ga 15 (5 O) 3.43 -0.13 0.10", "Zn 70 (4 O) 3.50 0.84 0.28", "O 138 (Ga2Zn) 3.50 -0.26 0.01", "Ga 42 (5 O) 3.59 -0.20 0.02", "Ga 55 (4 O) 3.63 -0.09 -0.01", "O 141 (GaZn3) 3.66 -0.44 0.01", "O 96 (Ga3) 3.74 0.66 0.22", "O 132 (Ga2) 3.75 -0.69 -0.03", "O 94 (Ga3) 3.75 -0.02 0.05", "O 129 (Ga3) 3.90 -0.18 0.05", "Ga 5 (4 O) 3.96 -0.12 0.07", "O 166 (Ga2Zn) 3.99 -0.30 -0.06", "O 152 (Ga3Zn) 4.00 1.11 0.17"]}, "initial-state_shifts_in_r²SCAN_of_the_cell's_101_O_other_than_a_hydroxyl's": {"mean_change_from_the_perfect_film_of_the_14_within_4_Å_eV": 0.04, "greatest_eV": {"here": 1.11, "at_the_same_sites_in_the_perfect_film": 0.94}, "number_over_+0.8_eV": {"here": 2, "at_the_same_sites_in_the_perfect_film": 3}}, "rough_addition_to_the_shifts_beside_the_defect_if_it_were_alone,_with_no_background_or_free_carriers,_as_a_point_charge_in_the_film's_calculated_static_permittivity_eV": 0.24, "mean_seconds_for_one_hole_on_16_vCPUs,_with_the_last_two_starting_from_r²SCAN's_orbitals": {"the start in PBEsol": 295, "r²SCAN": 382, "LAK": 386, "HSE06": 3448}, "run_times": ["r²SCAN ground state, with core levels and field gradients, in VASP, 2 runs (174 to 175 atoms): 551 to 560 s each on 16 vCPUs (Intel Xeon).", "single points with a core hole in r²SCAN, then LAK, then HSE06, in VASP, 2 runs (175 atoms): 3,806 to 5,218 s each on 16 vCPUs (AMD EPYC).", "LAK ground state, with core levels and field gradients, in VASP (175 atoms): 485 s on 16 vCPUs (AMD EPYC).", "HSE06 ground state, with core levels and field gradients, in VASP (175 atoms): 3,438 s on 16 vCPUs (AMD EPYC)."]}